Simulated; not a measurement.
{"material": "amorphous AlN", "defect": "Ni in place of Al", "method": "These results are calculated by density functional theory, in the hybrid HSE06 unless a key names another functional. The film is modelled by 6 periodic cells, with no surface, which were chosen from 12 for a low energy and a wide gap. First the learned potential PET-MAD-S 1.6 quenched them from the melt at about 100 K/ps, with springs to keep hot anions from pairing. r²SCAN then aged each by keeping whichever of over 100 local disturbances lowered it, and r²SCAN+rVV10 relaxed it to zero stress. Plain r²SCAN then relaxed its atoms once more. Each site is a random Al atom of a cell. The film only relaxes about the defect, and isn't melted or annealed with it, so an impurity that was there during growth may be bonded otherwise. Our plane-wave PAW DFT code relaxed each charge at fixed volume and spin, first in r²SCAN (500 eV) from distorted starts and from the neighbouring charges' structures, and then in HSE06 (450 eV) from the best of those, at the k-point (¼, ¼, ¼), with Γ too for the band edges. Spin–orbit coupling and zero-point motion are left out. Charged cells have Kumagai and Oba's correction, and vertical levels that of Gake et al., both in our own code, with the film's dielectric constants from perturbation theory in r²SCAN, at Γ in one to three of its cells.", "known_error": "In our tests, mostly on vacancies, H and main-group guests in oxides and nitrides, a site's thermodynamic level in HSE06 moved by 0.05 eV in VASP at the same structures (root mean square), by 0.2 in a cell four times as large, and by 0.2 with 60% more starts, which moved a mean of six sites by 0.1. Most hardly moved, and a few by 1 eV or more. Those starts moved HSE06's vertical levels by 0.4 eV, and formation energies in both HSE06 and r²SCAN by 0.2, apart from two sites in Si₃N₄. Where we compared them, HSE06's gaps of such cells lay from about 1.5 eV under measured ones (SiO₂ and AlN) to about 1 over (Nb₂O₅), so whether a level near an edge is in a real film's gap isn't settled.", "check_against_measurements": "We found no measured level of an identified defect in an amorphous nitride. In HSE06, eleven vertical levels in amorphous oxides were 0.9 eV from measured absorption, photoemission and detrapping energies (root mean square), which misses our bar of 0.6, though an absorption also has the attraction that these leave out. The error in a change was 1.2 eV, against 2.1 for predicting none. HSE06's thermodynamic levels in two silicate glasses failed against redox potentials in melts: under 80% of pairs were in order, and changes were worse than predicting none. A melt compensates each charge and these cells don't, and the errors follow the defect's charge, by about 1 eV for each unit.", "definitions": "A level is the Fermi level at which two relaxed charges are equal in energy, whatever barrier lies between them. A vertical level keeps the atoms of its first charge, and has no attraction between electron and hole. Each method's edges are its own highest filled and lowest empty levels of the same cell with nothing added. They can be tail states, and they and the film's own traps can lie on the miscoordinated atoms that a fast quench leaves. U is the level at which a charge gains an electron less that at which it loses one. It is given only at sites where every carrier is on or beside the defect, and the spin on the Ni changes in both steps with no bond between anions made or broken, so its mean needn't be the difference of the mean levels. A carrier counts as spread if under about half of it lies in a sphere of 15 atoms' volume. So small a cell can't hold a shallow, hydrogen-like state. A state with no unpaired electron is spin-restricted. Each method has its own state of each charge, which is the lowest that it found, except that one with a spread carrier has to be 0.7 eV lower to count, and one with a carrier trapped elsewhere 0.5 eV. Charges that weren't tried can be lower, as the film itself can trap further carriers. A bond is any contact within 0.45 Å of the covalent radii's sum that no third atom bridges at over 80°. Formation energies have the Fermi level at the method's own valence edge, and exchange atoms with fcc Ni and fcc Al. They leave out what the glass itself gained, where undoing the defect shows a gain. If the Ni held all the change, its formal valence would be the charge plus 3. An atom's spin or share is that in its Voronoi cell.", "charges_tried": ["+1", "0", "−1", "−2"], "site": "5 of 6", "place_angstrom": [4.85, 1.46, 7.86], "bonds_of_the_Al_that_was_there_in_r2scan": "N at 1.83, N at 1.89, N at 1.91, N at 2.02 Å", "the_host_cells_atoms_by_number_of_bonds_in_r2scan": {"Al": {"3": 2, "4": 50, "5": 2}, "N": {"3": 3, "4": 48, "5": 3}}, "structure_before_relaxing_made_from_the_r2scan_host": {"lattice_angstrom": [[10.479, -0.015, 0.032], [-0.015, 10.631, 0.062], [0.032, 0.062, 10.522]], "positions_angstrom": {"Al1": [3.15, 1.69, 5.89], "Al2": [1.75, 6.84, 5.74], "Al3": [10.29, 4.78, 3.6], "Al4": [6.52, 10.63, 10.24], "Al5": [8.08, 7.09, 2.48], "Al6": [2.25, 2.77, 8.8], "Al7": [0.48, 4.71, 6.62], "Al8": [5.97, 8.87, 3.47], "Al9": [9.98, 8.97, 7.02], "Al10": [8.47, 1.55, 9.95], "Al11": [3.83, 9.45, 5.52], "Al12": [2.97, 8.74, 2.9], "Al13": [4.55, 6.6, 1.9], "Al14": [8.0, 0.51, 7.07], "Al15": [7.97, 5.59, 5.41], "Al16": [8.32, 9.63, 1.28], "Al17": [0.63, 9.84, 2.33], "Al18": [9.01, 6.24, 8.34], "Al19": [2.17, 10.35, 8.19], "Al20": [5.87, 0.84, 5.16], "Al21": [10.29, 8.22, 10.36], "Al22": [2.81, 4.69, 3.76], "Al23": [1.4, 5.69, 9.27], "Al24": [7.61, 2.98, 6.95], "Al25": [4.69, 9.55, 8.3], "Al26": [9.5, 5.53, 0.59], "Al27": [3.67, 4.59, 6.86], "Al28": [9.61, 3.19, 1.52], "Al29": [6.46, 1.45, 2.33], "Al30": [1.29, 6.65, 1.68], "Al31": [5.45, 3.51, 4.5], "Al32": [6.77, 8.62, 6.18], "Al33": [7.8, 8.93, 8.92], "Al34": [0.27, 1.67, 6.6], "Al35": [8.44, 10.18, 4.32], "Al36": [1.11, 10.14, 5.19], "Al37": [10.3, 7.6, 4.13], "Al38": [8.29, 2.49, 4.54], "Al39": [2.15, 4.25, 1.29], "Al40": [4.29, 5.2, 9.83], "Al41": [3.2, 1.28, 3.08], "Al42": [3.3, 7.14, 7.7], "Al43": [6.4, 7.1, 0.09], "Al44": [0.46, 1.57, 3.57], "Al45": [6.67, 4.56, 1.71], "Al46": [0.76, 0.87, 0.32], "Al47": [4.6, 3.0, 1.59], "Al48": [9.87, 3.48, 9.01], "Al49": [4.78, 6.69, 4.98], "Al50": [6.12, 6.61, 7.74], "Al51": [3.08, 8.1, 10.41], "Al52": [7.17, 4.3, 9.81], "Al53": [3.65, 0.27, 0.32], "N54": [0.52, 8.19, 5.66], "N55": [8.35, 9.56, 6.15], "N56": [5.46, 4.02, 0.19], "N57": [6.38, 1.46, 6.85], "N58": [1.44, 0.96, 2.08], "N59": [7.03, 8.83, 0.12], "N60": [2.55, 4.32, 9.96], "N61": [4.51, 6.86, 0.05], "N62": [4.45, 1.88, 4.63], "N63": [1.21, 5.18, 4.79], "N64": [0.7, 3.12, 7.72], "N65": [4.61, 1.12, 1.71], "N66": [10.1, 2.3, 10.51], "N67": [3.46, 7.63, 5.92], "N68": [1.12, 8.05, 2.85], "N69": [10.17, 9.85, 0.72], "N70": [7.52, 0.82, 0.94], "N71": [9.23, 7.23, 1.07], "N72": [8.23, 4.23, 0.87], "N73": [10.2, 10.42, 3.93], "N74": [2.76, 10.07, 4.18], "N75": [8.03, 3.07, 8.78], "N76": [2.99, 3.21, 2.56], "N77": [7.16, 3.85, 5.32], "N78": [7.3, 1.01, 3.95], "N79": [6.04, 3.28, 2.76], "N80": [4.96, 0.36, 9.4], "N81": [1.91, 5.82, 7.39], "N82": [6.17, 8.52, 7.93], "N83": [3.09, 8.7, 8.66], "N84": [1.46, 1.66, 5.15], "N85": [6.47, 6.35, 1.88], "N86": [8.98, 1.88, 6.21], "N87": [9.02, 6.21, 3.88], "N88": [6.53, 6.78, 5.82], "N89": [3.71, 0.08, 6.93], "N90": [3.1, 9.31, 1.16], "N91": [3.58, 2.82, 7.44], "N92": [2.9, 5.79, 2.19], "N93": [2.22, 0.99, 9.6], "N94": [9.24, 5.37, 6.74], "N95": [5.63, 9.62, 5.1], "N96": [1.43, 7.2, 10.4], "N97": [7.24, 6.08, 9.14], "N98": [9.44, 8.08, 8.59], "N99": [7.76, 8.91, 3.01], "N100": [4.2, 4.88, 5.02], "N101": [8.02, 0.14, 8.86], "N102": [0.66, 10.47, 7.12], "N103": [4.56, 7.74, 3.34], "N104": [0.38, 4.84, 1.72], "N105": [4.53, 5.74, 8.02], "N106": [10.12, 5.24, 9.42], "N107": [9.69, 2.97, 3.39], "Ni108": [4.85, 1.46, 7.86]}}, "gap_in_hse06_ev": 3.39, "gap_in_r2scan_ev": 2.66, "levels": [{"charges": "+1/0", "above_valence_edge_in_hse06_ev": 0.58, "below_conduction_edge_in_hse06_ev": 2.81, "above_valence_edge_in_r2scan_ev": 0.06, "notes_on_hse06": ["Here a carrier lies mainly on the film's atoms beyond the defect's first neighbours at charge +1, in a trap that the film has anyway or that the defect made."]}, {"charges": "0/−1", "above_valence_edge_in_hse06_ev": 1.07, "below_conduction_edge_in_hse06_ev": 2.32, "above_valence_edge_in_r2scan_ev": 0.8, "notes_on_hse06": ["Here the spin changes on the atoms beside the Ni, and hardly on the Ni itself."]}, {"charges": "−1/−2", "above_valence_edge_in_hse06_ev": 3.21, "below_conduction_edge_in_hse06_ev": 0.18, "above_valence_edge_in_r2scan_ev": 2.54}], "vertical_levels": [{"from_charge": "0", "to_charge": "−1", "above_valence_edge_in_hse06_ev": 2.33, "below_conduction_edge_in_hse06_ev": 1.06}, {"from_charge": "−1", "to_charge": "0", "above_valence_edge_in_hse06_ev": 0.16, "below_conduction_edge_in_hse06_ev": 3.22}, {"from_charge": "−1", "to_charge": "−2", "above_valence_edge_in_hse06_ev": 4.15, "below_conduction_edge_in_hse06_ev": -0.76, "notes_on_hse06": ["Here it lies within the conduction band."]}, {"from_charge": "−2", "to_charge": "−1", "above_valence_edge_in_hse06_ev": 2.37, "below_conduction_edge_in_hse06_ev": 1.02}], "states_in_hse06": [{"charge": "+1", "unpaired_electrons": 2, "carriers": "some trapped elsewhere in the film", "lowest_of_the_charges_tried_at_fermi_levels": "below 0.58 eV", "formation_energy_in_r2scan_ev": 4.39, "correction_included_in_hse06_ev": 0.22, "bonds_of_the_added_Ni": "N at 1.85, N at 1.99, N at 2.00, N at 2.20 Å", "atoms_with_most_spin": [{"atom": "Ni108", "spin": 1.77}, {"atom": "N90", "spin": -0.82, "from_the_added_atom_angstrom": 4.9, "bonds": "Al at 1.87, Al at 1.93, Al at 1.94 Å"}, {"atom": "N57", "spin": 0.77, "from_the_added_atom_angstrom": 1.9, "bonds": "Al at 1.85, Al at 1.85, Ni at 1.85 Å"}, {"atom": "N89", "spin": 0.11, "from_the_added_atom_angstrom": 2.2, "bonds": "Al at 1.92, Al at 1.93, Al at 1.96, Al at 1.98, Ni at 2.20 Å"}], "other_minima": [{"uncorrected_energy_over_this_in_hse06_ev": 0.01, "unpaired_electrons": 4}, {"uncorrected_energy_over_this_in_hse06_ev": 1.29, "unpaired_electrons": 0, "carriers": "on or beside the defect"}], "unpaired_electrons_tried_in_either_method": [0, 2, 4], "starts": {"HSE06": 5, "r²SCAN": 21}, "largest_force_ev_per_angstrom": 0.028, "relaxed_positions_of_atoms_that_moved_over_0.15_angstrom": {"Al24": [8.16, 3.46, 6.94], "N57": [6.3, 1.26, 6.84], "N94": [9.14, 5.17, 6.77], "Ni108": [4.87, 1.56, 7.97]}}, {"charge": "0", "unpaired_electrons": 3, "carriers": "on or beside the defect", "lowest_of_the_charges_tried_at_fermi_levels": "above 0.58 eV and below 1.07 eV", "formation_energy_in_r2scan_ev": 4.45, "bonds_of_the_added_Ni": "N at 1.85, N at 1.99, N at 2.00, N at 2.20 Å", "atoms_with_most_spin": [{"atom": "Ni108", "spin": 1.78}, {"atom": "N57", "spin": 0.76, "from_the_added_atom_angstrom": 1.9, "bonds": "Al at 1.85, Al at 1.85, Ni at 1.85 Å"}, {"atom": "N89", "spin": 0.11, "from_the_added_atom_angstrom": 2.2, "bonds": "Al at 1.92, Al at 1.94, Al at 1.96, Al at 1.99, Ni at 2.20 Å"}], "other_minima": [{"uncorrected_energy_over_this_in_hse06_ev": 0.12, "unpaired_electrons": 1}], "unpaired_electrons_tried_in_either_method": [1, 3], "starts": {"HSE06": 2, "r²SCAN": 11}, "largest_force_ev_per_angstrom": 0.02, "relaxed_positions_of_atoms_that_moved_over_0.15_angstrom": {"Al24": [8.15, 3.46, 6.93], "N57": [6.3, 1.27, 6.83], "N94": [9.14, 5.17, 6.77]}}, {"charge": "−1", "unpaired_electrons": 2, "carriers": "on or beside the defect", "lowest_of_the_charges_tried_at_fermi_levels": "above 1.07 eV and below 3.21 eV", "formation_energy_in_r2scan_ev": 5.25, "correction_included_in_hse06_ev": 0.12, "bonds_of_the_added_Ni": "N at 1.96, N at 2.01, N at 2.03, N at 2.19 Å", "atoms_with_most_spin": [{"atom": "Ni108", "spin": 1.7}], "other_minima": [{"uncorrected_energy_over_this_in_hse06_ev": 0.13, "unpaired_electrons": 2}], "unpaired_electrons_tried_in_either_method": [0, 2], "starts": {"HSE06": 2, "r²SCAN": 15}, "largest_force_ev_per_angstrom": 0.026, "relaxed_positions_of_atoms_that_moved_over_0.15_angstrom": {"N80": [4.96, 0.23, 9.51], "N91": [3.48, 2.91, 7.36], "Ni108": [4.84, 1.55, 8.0]}}, {"charge": "−2", "unpaired_electrons": 1, "carriers": "on or beside the defect", "lowest_of_the_charges_tried_at_fermi_levels": "above 3.21 eV", "formation_energy_in_r2scan_ev": 7.79, "correction_included_in_hse06_ev": 0.65, "bonds_of_the_added_Ni": "N at 1.99, N at 2.00, N at 2.11 Å", "atoms_with_most_spin": [{"atom": "Ni108", "spin": 0.97}], "other_minima": [{"uncorrected_energy_over_this_in_hse06_ev": 0.09, "unpaired_electrons": 3, "carriers": "some trapped elsewhere in the film"}], "unpaired_electrons_tried_in_either_method": [1, 3], "starts": {"HSE06": 2, "r²SCAN": 14}, "largest_force_ev_per_angstrom": 0.008, "relaxed_positions_of_atoms_that_moved_over_0.15_angstrom": {"Al25": [4.69, 9.77, 8.19], "N89": [3.55, -0.03, 6.81], "N91": [3.47, 2.93, 7.37], "Ni108": [5.02, 1.9, 8.11]}}]}